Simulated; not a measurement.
{"formula": "Cs2KNbPo4", "space_group": "I-42m", "property": "refractive index and optical absorption", "method": {"name": "r²SCAN+rVV10 by independent particles, moved to HSE06's gap, without excitons, local fields, phonons or spin–orbit coupling", "program": "dft", "known_error": "In our tests on 54 crystals with direct gaps over 1.2 eV, it missed the refractive index measured below the gap by 3% on average, while Abbe numbers were about a quarter too high, and absorption near the edge was often only half the measured."}, "notes": ["If p, d or f levels of Po form a band edge, spin–orbit coupling mixes them, which can shrink the spread between polarisations.", "The onsets share the error of HSE06's gap. We have no test against measurement on compounds of Po or At, and in our tests on 56 of Tl, Pb or Bi, HSE06 without spin–orbit coupling missed the measured gap by 0.5 eV on average, and was usually too wide.", "Coordinates of k are in the reciprocal axes of the conventional cell.", "The remaining notes are on the crystal's structure and ground state.", "Nearly all the compounds of Po from which the hull is built are copies of like elements' compounds, so a missing competing phase is likelier than usual.", "The ground state's two gaps alone don't show whether spin–orbit coupling has inverted the bands.", "Without spin–orbit coupling, the gap in r²SCAN+rVV10 of a compound of Pb, Bi or Po can be far wider than the real one, as it is in PbTe and Bi₂Te₃.", "With spin–orbit coupling a gap in r²SCAN+rVV10 is usually too narrow, unless the bands are inverted, so it needn't be nearer the real one than the gap without."], "caution": "Some of these results are doubtful; see the notes after them.", "structure": {"cell": {"a": 9.267, "c": 8.529}, "sites": [["Cs", "4c", 0, 0.5, 0], ["K", "2a", 0, 0, 0], ["Nb", "2b", 0, 0, 0.5], ["Po", "8i", 0.1693, 0.1693, 0.3163]], "relaxed_in": "r²SCAN+rVV10", "starting_structure": "a guess, made by putting other elements into another crystal's structure, with its cell estimated from like compounds, by learned potentials and a fit to DFT's volumes"}, "values": {"refractive_index_at_long_wavelengths": 2.52, "electronic_permittivity": 6.37, "refractive_index_at_589_nm": 3.08, "refractive_index_at_589_nm_by_polarisation": {"across c": 3.06, "along c": 3.11}, "birefringence_at_long_wavelengths": 0.032, "birefringence_at_589_nm": 0.046, "abbe_number": null, "onset_of_direct_absorption_at_1_per_μm_eV": 1.54, "onset_above_band_gap_eV": 0.02, "onset_of_direct_absorption_at_10_per_μm_eV": 2.03, "direct_absorption_at_589_nm_per_μm": 12, "efficiency_of_an_ideal_solar_cell_0.5_μm_thick_by_direct_absorption_percent": 30.7}, "ground_state": {"method": "r²SCAN+rVV10", "program": "dft", "energy_above_hull_meV_per_atom": 31, "magnetic_order": "none"}, "notes_on_the_results": {"notes": ["Every transition is moved up by 0.39 eV, which makes the least direct gap 1.51 eV, as in HSE06. That is also its band gap.", "The transition across r²SCAN+rVV10's least direct gap, at the zone-boundary point k = (1, 0, 0), is allowed: its Kane energy 2|p|²/m is 1.05 eV, as a mean over polarisations (1.6 across c and 0.00 along c). That is summed over the 2 transitions within about 0.03 eV of the lowest.", "Some polarisation reaches 1 per μm at 1.52 eV, and at 1.75 eV all of them do, a spread of 0.22 eV. By axis, it is first reached at 1.52 eV across c and 1.75 eV along c.", "Up to 9 eV, the mean ε₂, smoothed by 0.1 eV, has 6 peaks, of which the lowest in energy and the most prominent are 5.3 at 2.5 eV, 7.0 at 3.2 eV, 8.7 at 3.7 eV and 8.0 at 5.3 eV.", "Light of 589 nm lies above the direct gap, so the index there is the real part of a complex one, which we haven't tested and which can change fast with the wavelength. The mean index doesn't rise from 656 nm to 486, where it is 3.03 and 2.80, so it has no Abbe number.", "Sunlight (AM1.5G) offers 28.5 mA/cm² above the band gap of 1.51 eV, of which a film 500 nm thick on a mirror, with no reflection at its front, absorbs 27.5. With only the radiative loss of a perfect absorber with that gap, a film's efficiency would be 30.7%.", "Spin–orbit coupling, which is left out, narrows the least direct gap by 0.47 eV, and may move the onsets by as much. A solar cell's efficiency could be far from this one."]}, "run_times": {"this_property": ["HSE06 single point with band energies (8 atoms, 45 k-points, bands at 3 k-points): 73 s on 16 vCPUs (Intel Xeon).", "r²SCAN+rVV10 single point with independent-particle optics, 2 runs (8 atoms, 45 k-points): 44 s (1 k-point for the optics, 21 empty bands) and 4.9 min (66 empty bands, k·p interpolation between the k-points) on 4 vCPUs (Intel Xeon).", "Together these used 42 vCPU-minutes."]}}